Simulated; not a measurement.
{"material": "Hf0.5Zr0.5O2 with Gd on 6.25% of the cation sites, Ge on 3.12% of the cation sites and compensating vacancies on 1.56% of the O sites, stress-free", "wanted": "its permittivity, stiffness and piezoelectric constants", "series": ["Hf0.5Zr0.5O2 with 2 X on cation sites, 1 Ge on cation sites and 1 anion vacancy, in a cell of 32 formula units, stress-free: the element X changes", "Hf0.5Zr0.5O2 with 2 Gd on cation sites, 1 X on cation sites and 1 anion vacancy, in a cell of 32 formula units, stress-free: the element X changes", "Fluorite oxides with 2 Gd on cation sites, 1 Ge on cation sites and 1 anion vacancy, in a cell of 32 formula units, stress-free: the host changes", "Hf0.5Zr0.5O2 with 2n Gd on cation sites, n Ge on cation sites and n anion vacancies, in a cell of 32 formula units, stress-free: the number n changes"], "method": "Plane-wave PAW DFT in our DFT code, at 0 K, in a neutral periodic cell of 32 formula units, Zr15Hf14Gd2GeO63, with a smooth cutoff centred at 570 eV (510 in HSE06). Structures were searched with the learned potential PET-MAD, and relaxed on the forces of r²SCAN+rVV10. The cations are in one fixed quasi-random arrangement. Vacancies and guest anions are on the lowest sites that a search of each stress-free phase found. The search for the tetragonal phase leans against forms in which Hf and Zr lose their eighth bond, so such a form can lie lower. The cell's edges are relaxed and its angles held, but for the monoclinic one. The 4f shell of Gd is held in the core. Values in r²SCAN, PBEsol, LDA and HSE06 are each relaxed again in that functional, on its own lattice. Gaps are between the last filled and the first empty level on four k-points that include Γ, after a search for lower electronic states. Optical permittivities and Born charges are by perturbation theory, on k-points that our DFT code refines. The ions' harmonic response, the stiffness and the Berry phases are by finite differences on the k-point (¼, ¼, ¼), and in HSE06 on those four points.", "definitions": "Permittivities are relative and at fixed strain, stiffnesses are at fixed field, and piezoelectric constants are the proper ones. All are those of one domain, with no part from moving walls, hopping defects or a change of phase. Axes 1, 2 and 3 are x, y and z, which lie along or near each cell's a, b and c. In the polar phase a is the long axis, and c points along the polarisation as counted from the fluorite structure. The tetragonal phase has a cell like the fluorite's, and its fourfold axis is that of its largest shift, which is usually a. d33f is along c, with the plane across it clamped. A mean is a third of the trace. The effective polar frequency is that at which one vibration with all the Born charges' strength would give the ions' part of the permittivity. The shifts are means along axis 3, for a field or a strain along it, and linearity is tested only there. Coordinations are Hoppe's effective ones.", "known_errors": ["Mean errors of r²SCAN+rVV10 against measurements at room temperature, with marks that were set beforehand: monoclinic and polar fluorites' static permittivity, 17% on 4 values (mark 25%); bulk yttria-stabilised zirconia's static permittivity, 21% on 4 values (mark 20%) and 44% on 1 change with doping, which misses; doped tetragonal and cubic films' static permittivity, 41% on 6 values (mark 25%), which misses; yttria-stabilised zirconia's optical permittivity, 9% on 1 value (mark 10%).", "For HfO2 and its alloys alone, the sizes were off by these amounts: static permittivity −31 to +145% (8 values).", "For ZrO2 and its alloys alone, the sizes were off by these amounts: static permittivity −11 to +27% (6 values); optical permittivity +9% (1 value).", "Laboratories differ by up to about half on these permittivities. Stiffnesses, piezoelectric constants, strained films and uncompensated vacancies weren't checked against measurements.", "Against denser k-meshes, in one or two doped cells, the semilocal permittivities, stiffnesses and e33 moved by 0.2% at most, and the shears' e by under 2%, but the one k-point splits tetragonal HfO2's two equal principal values by up to 6%.", "In 16 polar cells VASP, along our DFT code's patterns of shifts, differed on average by 2.9% in the ions' part of ε33, 3.7% in e33 and 0.6% in C33.", "In 3 doped hafnias, the standard deviation between two or three quasi-random arrangements was 0 to 2% in the monoclinic phase's mean static permittivity, 1 to 5% in the polar one's, 18 to 39% in the tetragonal one's and 7 to 43% in e33.", "In 5 doped zirconias, the standard deviation between two or three quasi-random arrangements was 0 to 1% in the monoclinic phase's mean static permittivity, 1 to 10% in the polar one's, 2 to 7% in the tetragonal one's and 3 to 32% in e33."], "doubts": ["Some of these results are doubtful; see the notes after them."], "phases": {"polar orthorhombic (Pca2₁)": {"mean_static_permittivity": {"r²SCAN+rVV10": 24.6, "r²SCAN": 25.1, "PBEsol": 26.2, "LDA": 25.1, "HSE06": 24.1}, "static_permittivity_11_22_33": {"r²SCAN+rVV10": [20.7, 25.8, 27.2], "r²SCAN": [21.0, 26.6, 27.7], "PBEsol": [22.0, 27.6, 29.0], "LDA": [21.2, 26.3, 27.7], "HSE06": [20.2, 25.2, 27.0]}, "mean_optical_permittivity": {"r²SCAN+rVV10": 4.82, "r²SCAN": 4.79, "PBEsol": 5.24, "LDA": 5.25, "HSE06": 4.47}, "e33_C_per_m2": {"r²SCAN+rVV10": -1.15, "r²SCAN": -0.9, "PBEsol": -1.19, "LDA": -1.38, "HSE06": -0.8}, "e31_C_per_m2": {"r²SCAN+rVV10": -1.21, "r²SCAN": -1.35, "PBEsol": -1.25, "LDA": -0.91, "HSE06": -1.37}, "e32_C_per_m2": {"r²SCAN+rVV10": -1.39, "r²SCAN": -1.34, "PBEsol": -1.36, "LDA": -1.23, "HSE06": -1.23}, "e15_C_per_m2": {"r²SCAN+rVV10": 0.0, "r²SCAN": -0.06, "PBEsol": -0.07, "LDA": 0.02, "HSE06": -0.09}, "e24_C_per_m2": {"r²SCAN+rVV10": 0.74, "r²SCAN": 0.74, "PBEsol": 0.7, "LDA": 0.68, "HSE06": 0.63}, "d33_pm_per_V": {"r²SCAN+rVV10": -1.6, "r²SCAN": -0.7, "PBEsol": -1.8, "LDA": -2.6, "HSE06": -0.5}, "d31_pm_per_V": {"r²SCAN+rVV10": -2.1, "r²SCAN": -2.9, "PBEsol": -2.7, "LDA": -0.9, "HSE06": -3.2}, "d32_pm_per_V": {"r²SCAN+rVV10": -2.4, "r²SCAN": -2.4, "PBEsol": -2.2, "LDA": -1.9, "HSE06": -2.0}, "d15_pm_per_V": {"r²SCAN+rVV10": 1.0, "r²SCAN": 0.0, "PBEsol": -0.3, "LDA": 0.7, "HSE06": -0.6}, "d24_pm_per_V": {"r²SCAN+rVV10": 11.7, "r²SCAN": 11.6, "PBEsol": 12.7, "LDA": 10.2, "HSE06": 9.4}, "d33f_pm_per_V": {"r²SCAN+rVV10": -2.96, "r²SCAN": -2.28, "PBEsol": -3.31, "LDA": -3.61, "HSE06": -1.96}, "C11_C22_C33_GPa": {"r²SCAN+rVV10": [330, 386, 385], "r²SCAN": [314, 381, 384], "PBEsol": [312, 370, 367], "LDA": [357, 397, 389], "HSE06": [312, 388, 391]}, "C23_C13_C12_GPa": {"r²SCAN+rVV10": [129, 109, 136], "r²SCAN": [128, 104, 127], "PBEsol": [125, 103, 131], "LDA": [138, 124, 155], "HSE06": [128, 101, 124]}, "C44_C55_C66_GPa": {"r²SCAN+rVV10": [73, 68, 109], "r²SCAN": [73, 65, 104], "PBEsol": [66, 61, 104], "LDA": [73, 70, 114], "HSE06": [75, 64, 104]}, "Hill_bulk_and_shear_moduli_GPa": {"r²SCAN+rVV10": [202, 94], "r²SCAN": [197, 92], "PBEsol": [191, 86], "LDA": [217, 95], "HSE06": [196, 93]}, "gap_eV": {"r²SCAN+rVV10": 4.11, "r²SCAN": 4.11, "PBEsol": 3.63, "LDA": 3.67, "HSE06": 5.24}, "lattice_constants_A": {"r²SCAN+rVV10": [5.258, 5.064, 5.094], "r²SCAN": [5.277, 5.076, 5.107], "PBEsol": [5.248, 5.057, 5.086], "LDA": [5.196, 5.021, 5.044], "HSE06": [5.269, 5.07, 5.102]}, "what_explains_them_in_r²SCAN+rVV10": {"volume_per_cation_site_A3": 33.91, "density_g_per_cm3": 8.054, "by_element": {"Gd": {"coordination": 6.8, "bond_A": 2.295, "bader_charge_e": 2.21, "mean_born_charge_e": 4.06, "shift_against_O_pm_per_MV_per_cm": 1.1, "shift_against_O_pm_per_percent_of_strain": -1.28}, "Hf": {"coordination": 6.6, "bond_A": 2.128, "bader_charge_e": 2.73, "mean_born_charge_e": 5.23, "shift_against_O_pm_per_MV_per_cm": 0.91, "shift_against_O_pm_per_percent_of_strain": -0.98}, "Zr": {"coordination": 6.6, "bond_A": 2.141, "bader_charge_e": 2.69, "mean_born_charge_e": 5.3, "shift_against_O_pm_per_MV_per_cm": 1.01, "shift_against_O_pm_per_percent_of_strain": -0.7}, "Ge": {"coordination": 4.0, "bond_A": 1.809, "bader_charge_e": 2.48, "mean_born_charge_e": 3.99, "shift_against_O_pm_per_MV_per_cm": 0.59, "shift_against_O_pm_per_percent_of_strain": -2.36}, "O": {"coordination": 3.2, "bond_A": 2.121, "bader_charge_e": -1.36, "mean_born_charge_e": -2.62}}, "largest_shear_stress_that_the_held_shape_leaves_GPa": 0.6, "anions'_mean_polar_shift_A": 0.25, "vacancies'_and_guest_anions'_sites": [{"what": "anion vacancy", "bonded_sites": ["Ge", "Zr", "Zr"], "nearest_dopant_A": 2.1}], "effective_polar_frequency_per_cm": 289, "ions'_part_of_the_permittivity_33": {"linear": 22.5, "between fields of ±1 MV/cm": 22.5}, "with_the_ions_clamped": {"e33_C_per_m2": 0.58, "C33_GPa": 436}, "ions'_part_of_e33_C_per_m2": {"linear": -1.73, "between strains of ±0.5%": -1.74}}}, "tetragonal (P4₂/nmc)": {"mean_static_permittivity": {"r²SCAN+rVV10": 35.2, "r²SCAN": 40.1, "PBEsol": 37.6, "LDA": 33.5, "HSE06": 36.5}, "static_permittivity's_principal_values": {"r²SCAN+rVV10": [20.6, 40.6, 44.4], "r²SCAN": [20.3, 47.6, 52.2], "PBEsol": [22.4, 42.6, 47.9], "LDA": [22.7, 36.4, 41.5], "HSE06": [20.6, 43.5, 45.3]}, "mean_optical_permittivity": {"r²SCAN+rVV10": 4.86, "r²SCAN": 4.83, "PBEsol": 5.29, "LDA": 5.31, "HSE06": 4.53}, "Hill_bulk_and_shear_moduli_GPa": {"r²SCAN+rVV10": [203, 64]}, "gap_eV": {"r²SCAN+rVV10": 4.64, "r²SCAN": 4.66, "PBEsol": 4.12, "LDA": 4.12, "HSE06": 5.83}, "lattice_constants_A": {"r²SCAN+rVV10": [5.089, 5.165, 5.09], "r²SCAN": [5.101, 5.192, 5.1], "PBEsol": [5.082, 5.148, 5.083], "LDA": [5.042, 5.092, 5.043], "HSE06": [5.092, 5.172, 5.093]}, "share_of_Hf_and_Zr_with_eight_bonds_of_those_that_vacancies_allow": {"r²SCAN+rVV10": 0.95, "r²SCAN": 0.83, "PBEsol": 0.99, "LDA": 0.99, "HSE06": 0.83}, "what_explains_them_in_r²SCAN+rVV10": {"volume_per_cation_site_A3": 33.45, "density_g_per_cm3": 8.164, "by_element": {"Gd": {"coordination": 7.9, "bond_A": 2.346, "bader_charge_e": 2.23, "mean_born_charge_e": 4.06, "shift_against_O_pm_per_MV_per_cm": 1.21}, "Hf": {"coordination": 6.8, "bond_A": 2.148, "bader_charge_e": 2.74, "mean_born_charge_e": 5.29, "shift_against_O_pm_per_MV_per_cm": 1.53}, "Zr": {"coordination": 6.5, "bond_A": 2.143, "bader_charge_e": 2.69, "mean_born_charge_e": 5.34, "shift_against_O_pm_per_MV_per_cm": 1.52}, "Ge": {"coordination": 4.0, "bond_A": 1.786, "bader_charge_e": 2.5, "mean_born_charge_e": 3.84, "shift_against_O_pm_per_MV_per_cm": 0.59}, "O": {"coordination": 3.3, "bond_A": 2.133, "bader_charge_e": -1.36, "mean_born_charge_e": -2.64}}, "largest_shear_stress_that_the_held_shape_leaves_GPa": 1.0, "anions'_mean_tetragonal_shift_along_a_b_c_A": [0.08, 0.23, 0.09], "vacancies'_and_guest_anions'_sites": [{"what": "anion vacancy", "bonded_sites": ["Hf", "Hf", "Zr", "Zr"], "nearest_dopant_A": 4.0}], "effective_polar_frequency_per_cm": 234, "ions'_part_of_the_permittivity_33": {"linear": 36.8, "between fields of ±1 MV/cm": 36.9}}}, "monoclinic (P2₁/c)": {"mean_static_permittivity": {"r²SCAN+rVV10": 18.4, "r²SCAN": 18.9, "PBEsol": 19.3, "LDA": 18.3, "HSE06": 18.3}, "static_permittivity's_principal_values": {"r²SCAN+rVV10": [15.4, 19.2, 20.7], "r²SCAN": [15.9, 19.6, 21.2], "PBEsol": [16.2, 20.0, 21.7], "LDA": [15.2, 19.0, 20.6], "HSE06": [15.7, 18.8, 20.4]}, "mean_optical_permittivity": {"r²SCAN+rVV10": 4.65, "r²SCAN": 4.61, "PBEsol": 5.03, "LDA": 5.05, "HSE06": 4.31}, "Hill_bulk_and_shear_moduli_GPa": {"r²SCAN+rVV10": [174, 89]}, "gap_eV": {"r²SCAN+rVV10": 4.21, "r²SCAN": 4.21, "PBEsol": 3.56, "LDA": 3.57, "HSE06": 5.4}, "lattice_constants_A": {"r²SCAN+rVV10": [5.299, 5.147, 5.217], "r²SCAN": [5.334, 5.17, 5.216], "PBEsol": [5.303, 5.148, 5.206], "LDA": [5.247, 5.102, 5.171], "HSE06": [5.334, 5.173, 5.2]}, "what_explains_them_in_r²SCAN+rVV10": {"angles_deg": [90.0, 90.0, 99.3], "volume_per_cation_site_A3": 35.1, "density_g_per_cm3": 7.779, "by_element": {"Gd": {"coordination": 6.6, "bond_A": 2.285, "bader_charge_e": 2.2, "mean_born_charge_e": 3.98, "shift_against_O_pm_per_MV_per_cm": 0.52}, "Hf": {"coordination": 6.6, "bond_A": 2.123, "bader_charge_e": 2.72, "mean_born_charge_e": 5.14, "shift_against_O_pm_per_MV_per_cm": 0.55}, "Zr": {"coordination": 6.6, "bond_A": 2.139, "bader_charge_e": 2.68, "mean_born_charge_e": 5.23, "shift_against_O_pm_per_MV_per_cm": 0.57}, "Ge": {"coordination": 4.6, "bond_A": 1.856, "bader_charge_e": 2.46, "mean_born_charge_e": 4.0, "shift_against_O_pm_per_MV_per_cm": 0.43}, "O": {"coordination": 3.3, "bond_A": 2.123, "bader_charge_e": -1.35, "mean_born_charge_e": -2.58}}, "largest_shear_stress_that_the_held_shape_leaves_GPa": 2.0, "vacancies'_and_guest_anions'_sites": [{"what": "anion vacancy", "bonded_sites": ["Ge", "Hf", "Zr"], "nearest_dopant_A": 2.1}], "effective_polar_frequency_per_cm": 340, "ions'_part_of_the_permittivity_33": {"linear": 14.4, "between fields of ±1 MV/cm": 14.4}}}}, "changes": {"from": "Hf0.5Zr0.5O2, stress-free", "the polar phase's mean static permittivity": {"r²SCAN+rVV10": 1.7, "r²SCAN": 1.5, "PBEsol": 2.0, "LDA": 2.4, "HSE06": 1.4, "methods_agree_on_the_sign": "yes"}, "the polar phase's e33, in C/m²": {"r²SCAN+rVV10": 0.37, "r²SCAN": 0.47, "PBEsol": 0.25, "LDA": 0.23, "HSE06": 0.55, "methods_agree_on_the_sign": "yes"}, "the polar phase's d33 with its plane clamped, in pm/V": {"r²SCAN+rVV10": 0.92, "r²SCAN": 1.2, "PBEsol": 0.51, "LDA": 0.55, "HSE06": 1.36, "methods_agree_on_the_sign": "yes"}, "the tetragonal phase's mean static permittivity": {"r²SCAN+rVV10": -25.0, "r²SCAN": -37.2, "PBEsol": -25.8, "LDA": -12.7, "HSE06": -26.4, "methods_agree_on_the_sign": "yes"}, "the monoclinic phase's mean static permittivity": {"r²SCAN+rVV10": -0.1, "r²SCAN": 0.1, "PBEsol": -0.1, "LDA": -0.2, "HSE06": 0.2, "methods_agree_on_the_sign": "too close to tell"}}, "r²SCAN+rVV10_structure_of_the_polar_phase": {"cell_A": [[10.515, 0.0, 0.0], [0.0, 10.128, 0.0], [0.0, 0.0, 10.187]], "fractional_positions": {"Gd": "0.9895 0.9918 0.9984; 0.4887 0.4953 0.5019", "Hf": "0.9832 0.9947 0.4948; 0.0137 0.7590 0.2552; 0.9850 0.4874 0.5000; 0.0144 0.2572 0.7396; 0.7351 0.7626 0.5045; 0.7378 0.2580 0.4996; 0.5154 0.7568 0.7521; 0.5164 0.7586 0.2513; 0.4816 0.4906 0.0019; 0.5108 0.2568 0.7528; 0.2667 0.9900 0.2516; 0.2317 0.7560 0.0032; 0.2357 0.7580 0.4972; 0.2329 0.2545 0.0018", "Zr": "0.0184 0.7648 0.7353; 0.9942 0.4910 0.0058; 0.0179 0.2575 0.2503; 0.7655 0.9918 0.7500; 0.7647 0.9915 0.2490; 0.7362 0.7550 0.0048; 0.7642 0.4914 0.2485; 0.7299 0.2601 0.9956; 0.4845 0.9888 0.0030; 0.4876 0.9953 0.5012; 0.5166 0.2571 0.2513; 0.2684 0.9890 0.7517; 0.2612 0.4889 0.7536; 0.2662 0.4923 0.2509; 0.2379 0.2576 0.5007", "Ge": "0.7481 0.5004 0.7426", "O": "0.8669 0.8371 0.8636; 0.8842 0.8617 0.6185; 0.8666 0.8569 0.3754; 0.8776 0.8468 0.1291; 0.8347 0.5968 0.6194; 0.9270 0.5954 0.3340; 0.8241 0.5904 0.0709; 0.8554 0.4137 0.8524; 0.8906 0.3437 0.6087; 0.8660 0.3581 0.3681; 0.8872 0.3539 0.1137; 0.9214 0.1039 0.8152; 0.8160 0.0887 0.5661; 0.9335 0.0910 0.3211; 0.8084 0.0953 0.0752; 0.6177 0.8844 0.8758; 0.6355 0.9013 0.6256; 0.6179 0.8872 0.3792; 0.6311 0.8920 0.1270; 0.6813 0.6373 0.8288; 0.5823 0.6683 0.5861; 0.6795 0.6513 0.3361; 0.5709 0.6541 0.0786; 0.5989 0.3829 0.8814; 0.6498 0.3965 0.6413; 0.6241 0.3851 0.3725; 0.6344 0.3932 0.1244; 0.6791 0.1573 0.8210; 0.5661 0.1698 0.5708; 0.6812 0.1522 0.3271; 0.5666 0.1587 0.0714; 0.3657 0.8509 0.8772; 0.3890 0.8562 0.6265; 0.3668 0.8558 0.3760; 0.3846 0.8511 0.1259; 0.4238 0.5949 0.8262; 0.3107 0.6015 0.5880; 0.4268 0.5955 0.3105; 0.3132 0.5879 0.0660; 0.3574 0.3565 0.8765; 0.3765 0.3500 0.6322; 0.3637 0.3514 0.3706; 0.3842 0.3544 0.1234; 0.4329 0.0885 0.8235; 0.3192 0.0877 0.5709; 0.4347 0.0866 0.3192; 0.3173 0.0863 0.0721; 0.1263 0.8778 0.8654; 0.1337 0.8912 0.6223; 0.1156 0.8950 0.3750; 0.1416 0.8837 0.1304; 0.1316 0.6263 0.8381; 0.0670 0.6593 0.5665; 0.1803 0.6579 0.3259; 0.0659 0.6575 0.0829; 0.1047 0.3757 0.8781; 0.1319 0.3956 0.6250; 0.1158 0.3934 0.3770; 0.1351 0.3986 0.1248; 0.1783 0.1489 0.8266; 0.0725 0.1543 0.5733; 0.1839 0.1557 0.3246; 0.0756 0.1663 0.0830"}}, "notes_on_the_results": {"doubts": ["The methods disagree widely on the polar phase's e33, in C/m²: from -1.38 to -0.8."]}, "run_times": ["one phase's search with PET-MAD, and its r²SCAN+rVV10 relaxations in our DFT code, 6 runs (95 atoms): 845 to 3,362 s each on 8 vCPUs (AMD EPYC 9755, Intel Xeon).", "r²SCAN+rVV10 relaxations and responses to fields and strains, for 3 phases, in our DFT code (95 atoms): 4,840 s on 16 vCPUs (Intel Xeon 6975P-C).", "the phases relaxed again in r²SCAN, in our DFT code, with steps from PET-MAD (95 atoms): 273 s on 8 vCPUs (Intel Xeon).", "r²SCAN relaxations and responses to fields and strains, for 3 phases, in our DFT code (95 atoms): 2,498 s on 16 vCPUs (Intel Xeon).", "the phases relaxed again in PBEsol, in our DFT code, with steps from PET-MAD (95 atoms): 213 s on 8 vCPUs (Intel Xeon).", "PBEsol relaxations and responses to fields and strains, for 3 phases, in our DFT code (95 atoms): 4,374 s on 16 vCPUs (Intel Xeon).", "the phases relaxed again in LDA, in our DFT code, with steps from PET-MAD (95 atoms): 384 s on 8 vCPUs (Intel Xeon).", "LDA relaxations and responses to fields and strains, for 3 phases, in our DFT code (95 atoms): 1,093 s on 16 vCPUs (AMD EPYC 9R45).", "HSE06 relaxations and responses to fields and strains, for 3 phases, in our DFT code (95 atoms): 522 s on one H100."]}